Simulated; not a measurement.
{"material": "PtAg3", "structure_type": "space group Pm-3m", "space_group": "Pm-3m (221)", "method": "Plane-wave PAW DFT, on a perfect, fully ordered crystal. r²SCAN, PBEsol and RPBE each relaxed it at 0 K within its space group, and searched its primitive cell for a lower electronic or magnetic state. Each keeps its own lattice. The main method is r²SCAN, whose lattice and moments any further method takes, with no such search. Spin–orbit coupling is left out unless it's named. The linearised Boltzmann equation was solved with harmonic phonons and their couplings from density-functional perturbation theory. It leaves out thermal expansion, anharmonicity, defects, and scattering by other electrons or by spins. A mean resistivity is that of the mean conductivity. A mean free path is the Fermi surface's ρλ over the resistivity, unless it's weighted by the current.", "lab_check": "This method missed its lab check. At room temperature the main method differed from the measured phonon-limited resistivities of 10 compounds by a factor of 1.6 on average (7 too low). Studies of one compound can differ by 70%. It differed from 16 less certain values, most of which include defects' resistance, by a factor of 1.9 on average (15 too low).", "conventional_cell_by_method": {"r²SCAN": {"a_A": 4.0523}, "PBEsol": {"a_A": 4.009}, "RPBE": {"a_A": 4.1376}}, "primitive_cell_in_r²SCAN": {"vectors_A": [[4.0523, 0.0, 0.0], [0.0, 4.0523, 0.0], [0.0, 0.0, 4.0523]], "fractional_sites": [["Pt", 0.0, 0.0, 0.0], ["Ag", 0.0, 0.5, 0.5], ["Ag", 0.5, 0.0, 0.5], ["Ag", 0.5, 0.5, 0.0]]}, "by_method": {"r²SCAN": {"resistivity_uohm_cm": {"295 K": 2.57, "373 K": 3.25, "673 K": 5.72}, "at_295_K": {"mean_free_path_nm": 40.7, "current_weighted_mean_free_path_nm": 43.9}, "on_the_0_K_Fermi_surface": {"electron_phonon_coupling": 0.124, "transport_coupling": 0.117, "log_mean_phonon_meV": 11.6, "squared_plasma_energy_eV2": 51.1}}, "PBEsol": {"resistivity_uohm_cm": {"295 K": 2.71, "373 K": 3.39, "673 K": 5.81}, "at_295_K": {"mean_free_path_nm": 35.8, "current_weighted_mean_free_path_nm": 39.4}, "on_the_0_K_Fermi_surface": {"electron_phonon_coupling": 0.133, "transport_coupling": 0.126, "log_mean_phonon_meV": 11.8, "squared_plasma_energy_eV2": 50.7}}, "RPBE": {"resistivity_uohm_cm": {"295 K": 3.14, "373 K": 3.97, "673 K": 7.04}, "at_295_K": {"mean_free_path_nm": 35.5, "current_weighted_mean_free_path_nm": 38.1}, "on_the_0_K_Fermi_surface": {"electron_phonon_coupling": 0.129, "transport_coupling": 0.121, "log_mean_phonon_meV": 10.8, "squared_plasma_energy_eV2": 43.8}}, "r²SCAN with spin–orbit coupling": {"resistivity_uohm_cm": {"295 K": 2.9, "373 K": 3.68, "673 K": 6.64}, "at_295_K": {"mean_free_path_nm": 38.4, "current_weighted_mean_free_path_nm": 41.4}, "on_the_0_K_Fermi_surface": {"electron_phonon_coupling": 0.123, "transport_coupling": 0.118, "log_mean_phonon_meV": 11.3, "squared_plasma_energy_eV2": 45.0}}}, "mean_resistivity_at_295_K": {"range_across_methods_as_percent_of_their_mean": 20.0, "over_copper's_in_the_same_functional": {"r²SCAN": 1.55, "PBEsol": 1.67, "RPBE": 1.68, "r²SCAN with spin–orbit coupling": 1.75}}, "convergence_in_r²SCAN_at_295_K": {"meshes": {"electrons": [16, 16, 16], "phonons": [4, 4, 4], "scattering": [16, 16, 16]}, "compared_with": "only a scattering mesh of half the divisions", "largest_change_of_the_resistivity_along_an_axis_percent": -0.8}, "run_times": ["r²SCAN relaxation of the crystal, with a search for lower electronic states, in the DFT code (4 atoms): 51 s on 32 vCPUs (Intel Xeon).", "PBEsol relaxation of the crystal, with a search for lower electronic states, in the DFT code (4 atoms): 31 s on 32 vCPUs (AMD EPYC).", "RPBE relaxation of the crystal, with a search for lower electronic states, in the DFT code (4 atoms): 21 s on 32 vCPUs (Intel Xeon).", "r²SCAN phonons and phonon-limited resistivity, in the DFT code (4 atoms): 44 s on one H100.", "PBEsol phonons and phonon-limited resistivity, in the DFT code (4 atoms): 169 s on 32 vCPUs (AMD EPYC).", "RPBE phonons and phonon-limited resistivity, in the DFT code, 2 runs (4 atoms): 31 to 36 s each on one H100.", "r²SCAN with spin–orbit coupling phonons and phonon-limited resistivity, in the DFT code (4 atoms): 3,472 s on 32 vCPUs (AMD EPYC 9755).", "r²SCAN phonons and phonon-limited resistivity, in the DFT code (4 atoms): 956 s on 32 vCPUs (Intel Xeon).", "PBEsol phonons and phonon-limited resistivity, in the DFT code (4 atoms): 35 s on one H100.", "r²SCAN with spin–orbit coupling phonons and phonon-limited resistivity, in the DFT code (4 atoms): 131 s on one H100."]}